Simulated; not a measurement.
{"formula": "C2H8NO5P", "space_group": "P2_1/c", "property": "refractive index and optical absorption", "method": {"name": "r²SCAN+rVV10 by independent particles, moved to HSE06's gap, without excitons, local fields, phonons or spin–orbit coupling", "program": "dft", "known_error": "In our tests on three crystals of molecules or rare-gas atoms the refractive index was 6 to 9% too high, partly because their relaxed cells are denser than the measured ones."}, "notes": ["Local fields, which are strong in a molecule or a molecular ion, would lower the index most along its bonds, and can halve the birefringence, though they hardly changed a carbonate's.", "The onsets rest on HSE06's gap, which is too narrow in such crystals, and leave out excitons, which lower a real edge and so take back much of that error, or reverse it. In our two tests, that gap lay 0.3 and 0.4 eV above the measured edge of absorption.", "Coordinates of k are in the reciprocal axes of the conventional cell.", "The remaining notes are on the crystal's structure and ground state.", "In a crystal of molecules, the gap in r²SCAN+rVV10 was typically 35 to 45% narrower than by G₀W₀ in our tests."], "values": {"refractive_index_at_long_wavelengths": 1.55, "electronic_permittivity": 2.41, "refractive_index_at_589_nm": 1.57, "refractive_index_at_589_nm_by_polarisation": {"at 15° from c": 1.5, "along b": 1.59, "at 26° from a": 1.61}, "birefringence_at_long_wavelengths": 0.098, "birefringence_at_589_nm": 0.102, "abbe_number": 68, "onset_of_direct_absorption_at_1_per_μm_eV": 7.02, "onset_above_band_gap_eV": 0.04, "onset_of_direct_absorption_at_10_per_μm_eV": 7.35, "direct_absorption_at_589_nm_per_μm": 0, "efficiency_of_an_ideal_solar_cell_0.5_μm_thick_by_direct_absorption_percent": 0.0}, "structure": {"cell": {"a": 7.041, "b": 9.86, "c": 8.816, "beta": 100.4}, "sites": [["C", "4e", 0.1562, 0.1747, 0.4746], ["C", "4e", 0.1802, 0.1854, 0.0413], ["H", "4e", 0.0318, 0.5592, 0.1534], ["H", "4e", 0.0485, 0.1514, 0.0783], ["H", "4e", 0.1793, 0.6491, 0.7697], ["H", "4e", 0.2885, 0.7422, 0.4042], ["H", "4e", 0.3005, 0.1837, 0.1386], ["H", "4e", 0.3006, 0.5854, 0.93], ["H", "4e", 0.4242, 0.6583, 0.8092], ["H", "4e", 0.4587, 0.5969, 0.5823], ["P", "4e", 0.2293, 0.0645, 0.8976], ["O", "4e", 0.0228, 0.6484, 0.0942], ["O", "4e", 0.0644, 0.0655, 0.7631], ["O", "4e", 0.273, 0.5714, 0.4773], ["O", "4e", 0.2914, 0.0962, 0.4786], ["O", "4e", 0.4164, 0.1199, 0.8424], ["N", "4e", 0.2997, 0.6645, 0.8535]], "relaxed_in": "r²SCAN+rVV10", "starting_structure": "a measured one from the Crystallography Open Database"}, "ground_state": {"method": "r²SCAN+rVV10", "program": "dft", "energy_above_hull_meV_per_atom": 91, "magnetic_order": "none"}, "notes_on_the_results": {"notes": ["Every transition is moved up by 1.32 eV, which makes the least direct gap 6.98 eV, as in HSE06. That is also its band gap.", "The transition across r²SCAN+rVV10's least direct gap, at the zone-boundary point k = (0.5, 0, 0), is weak: its Kane energy 2|p|²/m is 0.10 eV, as a mean over polarisations. That is summed over the 2 transitions within about 0.03 eV of the lowest. The first transition at that point whose mean Kane energy is 1 eV or more lies 0.88 eV higher.", "Some polarisation reaches 1 per μm at 6.98 eV, and at 7.17 eV all of them do, a spread of 0.19 eV. The first polarisation lies along b and the last at 9° from a, 90° apart.", "Up to 14 eV, the mean ε₂, smoothed by 0.1 eV, has peaks of 0.37 at 7.3 eV, 2.1 at 8.5 eV and 2.4 at 11.7 eV.", "The remaining notes are on the crystal's structure and ground state.", "Its volume ends 6% smaller than in the measured structure from which it began. The calculation leaves out thermal and zero-point expansion."]}, "run_times": {"this_property": ["HSE06 single point with band energies (68 atoms, 12 k-points, bands at 7 k-points): 22 s on 16 vCPUs (AMD EPYC).", "r²SCAN+rVV10 single point with independent-particle optics (68 atoms, 36 k-points, 274 bands, k·p interpolation between the k-points): 1.9 min on 16 vCPUs (Intel Xeon).", "r²SCAN+rVV10 single point with independent-particle optics (68 atoms, 36 k-points, 1 k-point for the optics, 113 empty bands): 25 s on 16 vCPUs (AMD EPYC).", "Together these used 43 vCPU-minutes."]}}